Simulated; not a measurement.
{"material": "amorphous TiO₂", "defect": "Ni in place of Ti", "method": "These results are calculated by density functional theory, in the hybrid HSE06 unless a key names another functional. The film is modelled by 6 periodic cells, with no surface, which were chosen from 8 for a low energy and a wide gap. First the learned potential PET-MAD-S 1.6 quenched them from the melt at about 50 K/ps, with springs to keep hot anions from pairing. r²SCAN then aged each by keeping whichever of over 100 local disturbances lowered it, and r²SCAN+rVV10 relaxed it to zero stress. Plain r²SCAN then relaxed its atoms once more. Each site is a random Ti atom of a cell. The film only relaxes about the defect, and isn't melted or annealed with it, so an impurity that was there during growth may be bonded otherwise. Our plane-wave PAW DFT code relaxed each charge at fixed volume and spin, first in r²SCAN (500 eV) from distorted starts and from the neighbouring charges' structures, and then in HSE06 (450 eV) from the best of those, and at some sites also from the bond that two holes make in the cell with nothing added, at Γ. Spin–orbit coupling and zero-point motion are left out. Charged cells have Kumagai and Oba's correction, and vertical levels that of Gake et al., both in our own code, with the film's dielectric constants from perturbation theory in r²SCAN, at Γ in one to three of its cells. A carrier that is trapped away from the defect gets a point charge of its own, even in a neutral cell. Where such a neutral has one pair and no spin, the defect's point charge is shifted by the dipole of the ions' moves. With a distant carrier the correction is rough, and can be off by more than the error stated below.", "known_error": "In our tests, mostly on vacancies, H and main-group guests in oxides and nitrides, a site's thermodynamic level in HSE06 moved by 0.05 eV in VASP at the same structures (root mean square), by 0.2 in a cell four times as large, and by 0.2 with 60% more starts, which moved a mean of six sites by 0.1. Most hardly moved, and a few by 1 eV or more. Those starts moved HSE06's vertical levels by 0.4 eV, and formation energies in both HSE06 and r²SCAN by 0.2, apart from two sites in Si₃N₄. Where we compared them, HSE06's gaps of such cells lay from about 1.5 eV under measured ones (SiO₂ and AlN) to about 1 over (Nb₂O₅), so whether a level near an edge is in a real film's gap isn't settled.", "check_against_measurements": "In HSE06, eleven vertical levels in amorphous oxides were 0.9 eV from measured absorption, photoemission and detrapping energies (root mean square), which misses our bar of 0.6, though an absorption also has the attraction that these leave out. The error in a change was 1.2 eV, against 2.1 for predicting none. HSE06's thermodynamic levels in two silicate glasses failed against redox potentials in melts: under 80% of pairs were in order, and changes were worse than predicting none. A melt compensates each charge and these cells don't, and the errors follow the defect's charge, by about 1 eV for each unit.", "definitions": "A level is the Fermi level at which two relaxed charges are equal in energy, whatever barrier lies between them. A vertical level keeps the atoms of its first charge, and has no attraction between electron and hole. Each method's edges are its own highest filled and lowest empty levels of the same cell with nothing added. They can be tail states, and they and the film's own traps can lie on the miscoordinated atoms that a fast quench leaves. U is the level at which a charge gains an electron less that at which it loses one. It is given only at sites where every carrier is on or beside the defect, and the spin on the Ni changes in both steps with no bond between anions made or broken, so its mean needn't be the difference of the mean levels. A carrier counts as spread if under about half of it lies in a sphere of 15 atoms' volume. So small a cell can't hold a shallow, hydrogen-like state. A state with no unpaired electron is spin-restricted. Some vertical levels' final states were also tried with two unpaired electrons, of parallel or opposed spins, and the lowest that is on or beside the defect counts. Each method has its own state of each charge, which is the lowest that it found before any correction, except that one with a spread carrier has to be 0.7 eV lower to count, and one with a carrier trapped elsewhere 0.5 eV. Charges that weren't tried can be lower, as the film itself can trap further carriers. A bond is any contact within 0.45 Å of the covalent radii's sum that no third atom bridges at over 80°. But two cations, or two anions, that have two N or O neighbours in common count as bonded only if they share a filled orbital near the gap. Formation energies have the Fermi level at the method's own valence edge, and exchange atoms with fcc Ni and ω-Ti. They leave out what the glass itself gained, where undoing the defect shows a gain. If the Ni held all the change, its formal valence would be the charge plus 4. An atom's spin or share is that in its Voronoi cell. Where a state lists contacts between the film's cations, two that have an N or O neighbour in common appear only if they share a filled orbital near the gap. A real bond can be missing from that list.", "charges_tried": ["+1", "0", "−1", "−2", "−3"], "site": "6 of 6", "place_angstrom": [6.29, 7.83, 6.63], "bonds_of_the_Ti_that_was_there_in_r2scan": "O at 1.87, O at 1.92, O at 1.94, O at 1.95, O at 2.05, O at 2.13 Å", "the_host_cells_atoms_by_number_of_bonds_in_r2scan": {"O": {"2": 15, "3": 45, "4": 12}, "Ti": {"5": 8, "6": 23, "7": 5}}, "structure_before_relaxing_made_from_the_r2scan_host": {"lattice_angstrom": [[10.582, -0.169, -0.152], [-0.168, 10.951, 0.12], [-0.153, 0.122, 10.548]], "positions_angstrom": {"O1": [-0.01, 3.15, 8.22], "O2": [9.37, 5.27, 8.88], "O3": [4.66, -0.02, 1.69], "O4": [3.52, 3.83, 6.7], "O5": [1.16, 2.45, 2.52], "O6": [7.96, 3.39, 7.78], "O7": [9.93, 7.89, 6.51], "O8": [0.43, 7.26, 8.75], "O9": [1.83, 9.92, 9.15], "O10": [1.32, 9.81, 6.56], "O11": [4.61, 10.17, 10.16], "O12": [5.74, 5.97, 4.16], "O13": [5.62, 3.78, 8.56], "O14": [8.03, 3.57, 0.27], "O15": [0.67, 0.61, 4.63], "O16": [9.16, 1.46, 3.09], "O17": [7.42, 1.65, 5.21], "O18": [1.47, 5.74, 0.22], "O19": [4.72, 2.76, 0.78], "O20": [10.18, -0.33, 0.87], "O21": [1.76, 2.77, 5.14], "O22": [5.36, 8.09, 8.54], "O23": [0.26, 4.29, 3.61], "O24": [9.64, 9.71, 8.53], "O25": [5.68, 10.99, 4.35], "O26": [4.63, 3.5, 3.89], "O27": [6.1, 4.71, 1.46], "O28": [6.47, 1.17, 0.17], "O29": [2.71, 4.11, 1.88], "O30": [10.23, 8.82, 3.35], "O31": [8.55, 1.42, 9.38], "O32": [7.33, 10.29, 2.22], "O33": [3.77, 10.02, 7.43], "O34": [6.11, 7.77, 0.71], "O35": [7.59, 6.44, 2.45], "O36": [2.42, 8.8, 2.45], "O37": [0.41, 1.0, 9.59], "O38": [1.6, 11.02, 2.26], "O39": [7.51, 7.66, 5.13], "O40": [1.88, 4.78, 8.23], "O41": [8.64, 7.13, 0.03], "O42": [3.81, 5.35, 9.89], "O43": [2.73, 7.62, 7.74], "O44": [9.64, 6.5, 4.27], "O45": [8.19, 5.31, 6.35], "O46": [0.36, 5.3, 6.32], "O47": [4.0, 1.53, 8.75], "O48": [7.36, 9.68, 10.12], "O49": [9.75, 5.23, 1.09], "O50": [1.84, 1.57, 7.21], "O51": [6.51, 9.68, 6.74], "O52": [2.88, 5.04, 4.55], "O53": [3.11, 10.13, 4.9], "O54": [6.7, 5.86, 9.69], "O55": [5.56, 5.92, 6.8], "O56": [6.58, 1.99, 2.82], "O57": [8.51, 10.13, 4.84], "O58": [3.34, 1.38, 3.77], "O59": [4.65, 8.32, 5.73], "O60": [1.79, 7.45, 5.09], "O61": [7.66, 7.31, 7.89], "O62": [5.93, 3.48, 5.94], "O63": [0.57, 8.12, 0.8], "O64": [5.29, 8.68, 2.81], "O65": [2.96, 7.82, 10.3], "O66": [0.15, 3.09, 0.41], "O67": [2.66, 1.29, 0.13], "O68": [7.97, 4.11, 4.16], "O69": [9.87, 2.75, 5.64], "O70": [4.68, 1.25, 6.09], "O71": [1.31, 6.26, 2.64], "O72": [4.0, 6.35, 1.9], "Ti73": [6.78, 5.05, 8.0], "Ti74": [7.83, 5.43, 0.76], "Ti75": [2.17, 0.76, 5.47], "Ti76": [6.95, 7.91, 9.56], "Ti77": [10.16, 6.58, 10.28], "Ti78": [2.37, 7.3, 1.41], "Ti79": [5.65, 1.98, 4.56], "Ti80": [6.58, 2.72, 1.18], "Ti81": [0.74, 4.36, 1.75], "Ti82": [4.63, 4.91, 5.28], "Ti83": [11.09, 9.3, 1.92], "Ti84": [7.84, 5.87, 4.22], "Ti85": [0.95, 1.36, 0.87], "Ti86": [4.27, 4.63, 0.94], "Ti87": [-0.04, 2.32, 4.13], "Ti88": [3.79, 9.01, 8.99], "Ti89": [0.86, 6.01, 4.39], "Ti90": [5.02, 10.27, 5.98], "Ti91": [7.78, 0.33, 3.63], "Ti92": [4.69, 2.73, 7.41], "Ti93": [8.13, 3.26, 5.85], "Ti94": [9.2, 3.14, 9.23], "Ti95": [3.24, 10.59, 3.04], "Ti96": [9.7, 6.07, 7.18], "Ti97": [2.78, 3.29, 3.62], "Ti98": [9.21, 8.47, 4.88], "Ti99": [4.68, 1.02, -0.04], "Ti100": [2.35, 6.23, 9.11], "Ti101": [1.21, 3.59, 6.98], "Ti102": [0.48, 9.05, 8.02], "Ti103": [9.09, -0.21, 9.76], "Ti104": [2.06, 0.79, 8.9], "Ti105": [2.75, 8.54, 6.1], "Ti106": [5.65, 6.99, 2.47], "Ti107": [5.99, 9.63, 1.24], "Ni108": [6.29, 7.83, 6.63]}}, "gap_in_hse06_ev": 4.19, "gap_in_r2scan_ev": 2.93, "levels": [{"charges": "+1/0", "above_valence_edge_in_hse06_ev": 1.76, "below_conduction_edge_in_hse06_ev": 2.42, "above_valence_edge_in_r2scan_ev": 1.1, "notes_on_hse06": ["Here a carrier lies mainly on the film's atoms beyond the defect's first neighbours at charge +1 and 0, in a trap that the film has anyway or that the defect made."]}, {"charges": "0/−1", "above_valence_edge_in_hse06_ev": 1.92, "below_conduction_edge_in_hse06_ev": 2.26, "above_valence_edge_in_r2scan_ev": 0.87, "notes_on_hse06": ["Here neither charge is the lowest anywhere in the gap.", "Here a carrier lies mainly on the film's atoms beyond the defect's first neighbours at charge 0, in a trap that the film has anyway or that the defect made."]}, {"charges": "−1/−2", "above_valence_edge_in_hse06_ev": 1.54, "below_conduction_edge_in_hse06_ev": 2.65, "above_valence_edge_in_r2scan_ev": 1.38}, {"charges": "−2/−3", "above_valence_edge_in_hse06_ev": 3.74, "below_conduction_edge_in_hse06_ev": 0.44, "above_valence_edge_in_r2scan_ev": 3.03, "notes_on_hse06": ["Here a carrier lies mainly on the film's atoms beyond the defect's first neighbours at charge −3, in a trap that the film has anyway or that the defect made."]}, {"charges": "0/−2", "above_valence_edge_in_hse06_ev": 1.73, "below_conduction_edge_in_hse06_ev": 2.46, "above_valence_edge_in_r2scan_ev": 1.12, "notes_on_hse06": ["Here a carrier lies mainly on the film's atoms beyond the defect's first neighbours at charge 0, in a trap that the film has anyway or that the defect made."]}, {"charges": "+1/−2", "above_valence_edge_in_hse06_ev": 1.74, "below_conduction_edge_in_hse06_ev": 2.44, "above_valence_edge_in_r2scan_ev": 1.12, "notes_on_hse06": ["Here a carrier lies mainly on the film's atoms beyond the defect's first neighbours at charge +1, in a trap that the film has anyway or that the defect made."]}], "vertical_levels": [{"from_charge": "−1", "to_charge": "−2", "above_valence_edge_in_hse06_ev": 3.21, "below_conduction_edge_in_hse06_ev": 0.97}, {"from_charge": "−2", "to_charge": "−1", "above_valence_edge_in_hse06_ev": 0.39, "below_conduction_edge_in_hse06_ev": 3.8}], "states_in_hse06": [{"charge": "+1", "unpaired_electrons": 1, "carriers": "some trapped elsewhere in the film", "lowest_of_the_charges_tried_at_fermi_levels": "below 1.74 eV", "formation_energy_in_r2scan_ev": 7.0, "correction_included_in_hse06_ev": 0.02, "bonds_of_the_added_Ni": "O at 1.86, O at 1.86, O at 1.88, O at 1.91, O at 2.09, O at 2.33 Å", "new_bonds_between_anions": ["O6–O13 at 1.42 Å"], "atoms_with_most_spin": [{"atom": "Ni108", "spin": 0.96}], "trapped_pairs": [{"what": "two holes, in a new bond", "mainly_on": [{"atom": "O6", "from_the_added_atom_angstrom": 4.7, "bonds": "O at 1.42, Ti at 2.00, Ti at 2.27, Ti at 2.36 Å"}, {"atom": "O13", "from_the_added_atom_angstrom": 4.6, "bonds": "O at 1.42, Ti at 1.98, Ti at 2.11 Å"}]}], "other_minima": [{"uncorrected_energy_over_this_in_hse06_ev": 1.49, "unpaired_electrons": 1}, {"uncorrected_energy_over_this_in_hse06_ev": 1.51, "unpaired_electrons": 3}, {"uncorrected_energy_over_this_in_hse06_ev": 1.9, "unpaired_electrons": 1, "carriers": "on or beside the defect"}, {"uncorrected_energy_over_this_in_hse06_ev": 1.93, "unpaired_electrons": 1}, {"uncorrected_energy_over_this_in_hse06_ev": 1.97, "unpaired_electrons": 3}, {"uncorrected_energy_over_this_in_hse06_ev": 2.1, "unpaired_electrons": 3, "carriers": "on or beside the defect"}, {"uncorrected_energy_over_this_in_hse06_ev": 2.18, "unpaired_electrons": 5}, {"uncorrected_energy_over_this_in_hse06_ev": 2.3, "unpaired_electrons": 5, "carriers": "on or beside the defect"}], "unpaired_electrons_tried_in_either_method": [1, 3, 5], "starts": {"HSE06": 13, "r²SCAN": 23}, "largest_force_ev_per_angstrom": 0.026, "relaxed_positions_of_atoms_that_moved_over_0.15_angstrom": {"O1": [-0.34, 3.25, 8.13], "O4": [3.75, 3.87, 6.79], "O6": [7.55, 3.51, 7.98], "O13": [6.22, 3.53, 8.45], "O22": [5.29, 8.07, 8.67], "O39": [7.61, 7.64, 4.99], "O48": [7.46, 9.71, 9.98], "Ti73": [7.0, 5.43, 7.97], "Ti84": [8.01, 5.99, 4.19], "Ti89": [1.08, 6.0, 4.4], "Ti93": [8.11, 3.35, 5.69], "Ti94": [9.21, 3.15, 9.49], "Ti96": [9.87, 6.07, 7.16], "Ti101": [0.99, 3.5, 7.0], "Ti107": [5.88, 9.64, 1.42], "Ni108": [6.12, 7.79, 6.78]}}, {"charge": "0", "unpaired_electrons": 2, "carriers": "some trapped elsewhere in the film", "formation_energy_in_r2scan_ev": 8.1, "correction_included_in_hse06_ev": 0.07, "bonds_of_the_added_Ni": "O at 2.01, O at 2.03, O at 2.04, O at 2.10, O at 2.14, O at 2.16 Å", "new_bonds_between_anions": ["O6–O13 at 1.42 Å"], "atoms_with_most_spin": [{"atom": "Ni108", "spin": 1.72}], "trapped_pairs": [{"what": "two holes, in a new bond", "mainly_on": [{"atom": "O6", "from_the_added_atom_angstrom": 4.7, "bonds": "O at 1.42, Ti at 1.99, Ti at 2.29, Ti at 2.36 Å"}, {"atom": "O13", "from_the_added_atom_angstrom": 4.7, "bonds": "O at 1.42, Ti at 1.99, Ti at 2.13 Å"}]}], "other_minima": [{"uncorrected_energy_over_this_in_hse06_ev": 0.98, "unpaired_electrons": 0, "carriers": "on or beside the defect"}, {"uncorrected_energy_over_this_in_hse06_ev": 1.05, "unpaired_electrons": 2, "carriers": "on or beside the defect"}, {"uncorrected_energy_over_this_in_hse06_ev": 1.08, "unpaired_electrons": 2, "carriers": "on or beside the defect"}, {"uncorrected_energy_over_this_in_hse06_ev": 1.44, "unpaired_electrons": 2, "carriers": "on or beside the defect"}, {"uncorrected_energy_over_this_in_hse06_ev": 2.66, "unpaired_electrons": 0, "carriers": "on or beside the defect"}], "unpaired_electrons_tried_in_either_method": [0, 2, 4], "starts": {"HSE06": 7, "r²SCAN": 22}, "largest_force_ev_per_angstrom": 0.025, "relaxed_positions_of_atoms_that_moved_over_0.15_angstrom": {"O1": [-0.32, 3.22, 8.13], "O4": [3.72, 3.82, 6.79], "O6": [7.55, 3.51, 7.97], "O13": [6.21, 3.49, 8.46], "O24": [9.73, 9.8, 8.44], "O48": [7.49, 9.68, 9.98], "O51": [6.56, 9.83, 6.84], "Ti73": [6.96, 5.41, 7.94], "Ti84": [7.98, 5.98, 4.21], "Ti89": [1.09, 6.02, 4.43], "Ti90": [5.15, 10.23, 6.05], "Ti92": [4.8, 2.64, 7.34], "Ti93": [8.09, 3.33, 5.68], "Ti94": [9.23, 3.16, 9.48], "Ti101": [1.0, 3.52, 7.0], "Ti107": [5.89, 9.6, 1.38]}}, {"charge": "−1", "unpaired_electrons": 1, "carriers": "on or beside the defect", "formation_energy_in_r2scan_ev": 8.97, "correction_included_in_hse06_ev": 0.08, "bonds_of_the_added_Ni": "O at 1.86, O at 1.87, O at 1.88, O at 1.90, O at 2.12, O at 2.27 Å", "atoms_with_most_spin": [{"atom": "Ni108", "spin": 0.95}], "other_minima": [{"uncorrected_energy_over_this_in_hse06_ev": 0.54, "unpaired_electrons": 3}, {"uncorrected_energy_over_this_in_hse06_ev": 1.51, "unpaired_electrons": 1, "carriers": "some trapped elsewhere in the film"}], "unpaired_electrons_tried_in_either_method": [1, 3], "starts": {"HSE06": 3, "r²SCAN": 14}, "largest_force_ev_per_angstrom": 0.034, "relaxed_positions_of_atoms_that_moved_over_0.15_angstrom": {"O22": [5.27, 8.04, 8.67], "O61": [7.52, 7.24, 7.88], "O70": [4.82, 1.23, 6.16], "Ni108": [6.12, 7.75, 6.75]}}, {"charge": "−2", "unpaired_electrons": 2, "carriers": "on or beside the defect", "lowest_of_the_charges_tried_at_fermi_levels": "above 1.74 eV and below 3.74 eV", "formation_energy_in_r2scan_ev": 10.34, "correction_included_in_hse06_ev": 0.17, "bonds_of_the_added_Ni": "O at 2.02, O at 2.04, O at 2.08, O at 2.09, O at 2.12, O at 2.15 Å", "atoms_with_most_spin": [{"atom": "Ni108", "spin": 1.73}], "unpaired_electrons_tried_in_either_method": [0, 2], "starts": {"HSE06": 1, "r²SCAN": 12}, "largest_force_ev_per_angstrom": 0.022, "relaxed_positions_of_atoms_that_moved_over_0.15_angstrom": {"O13": [5.44, 3.57, 8.67], "O24": [9.76, 9.85, 8.38], "O45": [8.36, 5.37, 6.32], "O46": [0.64, 5.15, 6.06], "O48": [7.5, 9.67, 9.96], "O61": [7.87, 7.38, 7.98], "O62": [5.9, 3.42, 6.08], "Ti73": [6.52, 4.8, 8.07], "Ti90": [5.16, 10.17, 6.03], "Ti92": [4.56, 2.59, 7.38], "Ti94": [9.34, 3.21, 9.18], "Ti96": [9.28, 6.42, 7.46], "Ti101": [1.29, 3.7, 6.87], "Ti103": [9.15, -0.12, 9.63], "Ti107": [5.89, 9.59, 1.39]}}, {"charge": "−3", "unpaired_electrons": 1, "carriers": "some trapped elsewhere in the film", "lowest_of_the_charges_tried_at_fermi_levels": "above 3.74 eV", "formation_energy_in_r2scan_ev": 13.38, "correction_included_in_hse06_ev": 0.42, "bonds_of_the_added_Ni": "O at 2.04, O at 2.06, O at 2.07, O at 2.10, O at 2.11, O at 2.14 Å", "atoms_with_most_spin": [{"atom": "Ni108", "spin": 1.72}, {"atom": "Ti96", "spin": -0.89, "from_the_added_atom_angstrom": 3.6, "bonds": "O at 1.95, O at 1.97, O at 2.05, O at 2.10, O at 2.21, O at 2.34 Å"}], "other_minima": [{"uncorrected_energy_over_this_in_hse06_ev": 0.09, "unpaired_electrons": 1}, {"uncorrected_energy_over_this_in_hse06_ev": 0.09, "unpaired_electrons": 3}, {"uncorrected_energy_over_this_in_hse06_ev": 0.34, "unpaired_electrons": 3}], "unpaired_electrons_tried_in_either_method": [1, 3], "starts": {"HSE06": 4, "r²SCAN": 15}, "largest_force_ev_per_angstrom": 0.054, "relaxed_positions_of_atoms_that_moved_over_0.15_angstrom": {"O2": [9.44, 5.2, 9.02], "O7": [10.0, 8.02, 6.43], "O13": [5.56, 3.63, 8.58], "O24": [9.74, 9.83, 8.43], "O46": [0.48, 5.22, 6.19], "O48": [7.47, 9.65, 10.01], "O51": [6.58, 9.79, 6.82], "O61": [7.88, 7.37, 7.94], "Ti73": [6.65, 4.91, 7.96], "Ti90": [5.17, 10.19, 6.02], "Ti94": [9.34, 3.21, 9.17], "Ti96": [9.48, 6.3, 7.23], "Ti101": [1.27, 3.73, 6.89]}}]}